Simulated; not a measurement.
{"formula": "Mg2MoCo5B2", "space_group": "P4/mbm", "property": "relaxed structure and formation energy", "method": {"name": "r²SCAN", "program": "dft", "known_error": "On magnetic metals in our tests, it missed measured formation enthalpies by 0.08 eV per atom and volumes by 2% on average. Its competing phases and elements may have used any of our builds. Put on one zero, their energies agreed within 0.13 meV per atom in nine of ten, but about one magnetic run in fifty ended in another state."}, "notes": ["A learned potential took the relaxation's first steps, and DFT finished it. No distortion of lower symmetry was looked for, except any that an order of spins or orbitals brings, so the crystal may be unstable against one.", "The hull is built from a list of measured and predicted phases of these elements, in the same method. Most of those were relaxed by a learned potential and then loosely by DFT, which in a few left the potential's cell as it was.", "In our tests the cohesive energies of 22 transition metals missed by 0.4 eV per atom on average, and a compound carries its elements' errors in proportion.", "The states at the Fermi level are averaged over about 0.1 eV.", "A label such as Co1 counts that element's sites, in the structure's order.", "Our list of phases has no other structure of this formula, so none was compared.", "r²SCAN puts the magnetic metals Cr, Fe and Co too low in energy beside many of their compounds, so one that has been made can seem unstable, most of all where that element is among its competing phases. In our tests, the formation energies of CoSb, Co₂P, Zr₂Co, HfCo₂, FeGe, FeSi and Cr₃Si lay about 0.1 to 0.2 eV per atom above measured ones, but those of Pt's alloys with Cr or Fe (CrPt₃, FePt, FePt₃ and Fe₃Pt) lay about as far below.", "r²SCAN can give a metal moments that are too large, or that the real one lacks, and can choose the wrong order."], "caution": "Some of these results are doubtful; see the notes after them.", "structure": {"cell": {"a": 8.827, "c": 2.819}, "sites": [["Mg", "4g", 0.1776, 0.6776, 0], ["Mo", "2a", 0, 0, 0], ["Co", "2c", 0, 0.5, 0.5], ["Co", "8j", 0.0684, 0.2242, 0.5], ["B", "4g", 0.3823, 0.8823, 0]], "relaxed_in": "r²SCAN", "before_relaxation": {"source": "a calculated one from the Alexandria database", "space_group": "P4/mbm", "cell": {"a": 9.027, "c": 2.752}, "sites": [["Mg", "4g", 0.1783, 0.6783, 0], ["Mo", "2a", 0, 0, 0], ["Co", "2c", 0, 0.5, 0.5], ["Co", "8j", 0.0687, 0.2262, 0.5], ["B", "4g", 0.3823, 0.8823, 0]]}}, "values": {"formation_energy_eV_per_atom": -0.054, "energy_above_hull_meV_per_atom": 125, "cohesive_energy_eV_per_atom": 4.56, "band_gap_eV": 0.0, "states_at_fermi_level_per_eV_per_atom": 0.35, "unenhanced_sommerfeld_coefficient_mJ_per_K2_per_mol_of_atoms": 0.84, "density_g_per_cm3": 6.97, "volume_Å3_per_atom": 10.98, "magnetic_order": "ferrimagnetic", "kind_of_order_is_decided_in_this_method": false, "net_moment_μB_per_formula_unit": 0.18, "dimensions_of_bonding": 3, "is_polar": false, "nearest_neighbours_Å": {"Co–B": 2.03, "Mo–Co": 2.5, "Mg–B": 2.56}, "neighbours": {"Mg": "3 B (1 at 2.56 and 2 at 2.66 Å), 10 Co (2 at 2.63, 4 at 2.68 and 4 at 2.73 Å) and 2 Mg at 2.82 Å", "Mo": "8 Co at 2.50 Å and 2 Mo at 2.82 Å", "Co1": "4 B at 2.04 Å, 6 Co (4 at 2.51 and 2 at 2.82 Å) and 4 Mg at 2.63 Å", "Co2": "2 B at 2.03 Å (88° apart), 2 Mo at 2.50 Å, 4 Co (1 at 2.51, 1 at 2.59 and 2 at 2.82 Å) and 4 Mg (2 at 2.68 and 2 at 2.73 Å)", "B": "6 Co (4 at 2.03 and 2 at 2.04 Å) and 3 Mg (1 at 2.56 and 2 at 2.66 Å)"}, "shortest_distances_of_other_pairs_Å": {"Mg–Mo": 3.25}, "lowest_mixture_of_other_formulas": [{"formula": "Co", "share_of_atoms": 0.35}, {"formula": "MgCoB", "space_group": "P2_1/c", "share_of_atoms": 0.3, "formation_energy_eV_per_atom": -0.212, "structure_is_from": "our own calculations"}, {"formula": "Mo2CoB2", "space_group": "Immm", "share_of_atoms": 0.25, "formation_energy_eV_per_atom": -0.461, "structure_is_from": "the Materials Project"}, {"formula": "Mg", "share_of_atoms": 0.1}], "energy_above_that_mixture_meV_per_atom": 125}, "notes_on_the_results": {"notes": ["Another order lies about as low in the rougher runs, and the net moment is small, so the kind of order isn't decided.", "The formation energy is relative to hcp Mg, bcc Mo, ferromagnetic fcc Co (lower in r²SCAN than its usual form) and α-rhombohedral B."]}, "run_times": {"relaxation_and_ground_state": ["The learned potential PET-OMat, first guess at the structure, which DFT may not use (20 atoms): 14 s on 4 vCPUs (AMD EPYC).", "r²SCAN single point (20 atoms, 40 k-points, spin-polarised): 5.9 min on 4 vCPUs (Intel Xeon).", "r²SCAN single point, 9 runs (spin-polarised, light settings): from 46 s (40 atoms, 72 k-points) to 11 min (20 atoms, 144 k-points) on 16 vCPUs (Intel Xeon), summing to 59 min.", "r²SCAN relaxation, 4 runs (spin-polarised): from 35 s (20 atoms, 162 k-points, 5 steps) to 82 s (40 atoms, 90 k-points, 5 steps) on 16 vCPUs (Intel Xeon), summing to 3.6 min.", "r²SCAN single point, 3 runs (20 atoms, 144 k-points, light settings): from 20 s to 45 s (spin-polarised) on 4 vCPUs (Intel Xeon), summing to 1.8 min.", "r²SCAN single point, 70 runs (spin-polarised): from 8 s to 2.9 min (both of those: 20 atoms, 144 k-points, light settings) on 16 vCPUs, summing to 59 min.", "r²SCAN single point with band energies (20 atoms, 384 k-points, bands at 155 k-points, spin-polarised): 64 s on 16 vCPUs (Intel Xeon).", "Together these used 33 vCPU-hours."]}}